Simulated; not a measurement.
{"formula": "La3Au4Zn7", "space_group": "C2/m", "property": "Bader charges", "method": {"name": "r²SCAN, with Bader's analysis of the density", "program": "our DFT code", "known_error": "In our tests on over 100 crystals, our DFT code's and VASP's mean charges of an element differed by 0.01 e in the median, and by about 0.3 e at most, in perchlorates, where our DFT code's match a calculation with all the electrons."}, "notes": ["Sites are numbered by element in the order of the structure's list, and are given only where an element's atoms differ by 0.05 e or more.", "A Bader charge is not an oxidation state: in a salt it's usually smaller, and in an alloy it also counts how the atoms share the space.", "Our own script averages the atoms' charges, and gives any maximum of the density on a bond between two like atoms of a non-metal or metalloid to those atoms.", "Electrons between the atoms, as in an electride, count as an atom's unless the density has a maximum there.", "The values leave out spin–orbit coupling."], "values": {"mean_charges_e": {"La": 1.56, "Au": -1.21, "Zn": 0.02}, "charges_of_unlike_sites_e": {"La1": 1.61, "La2": 1.53, "Au1": -1.15, "Au2": -1.27, "Zn1": -0.06, "Zn2": -0.05, "Zn3": 0.1, "Zn4": 0.06}, "mean_basin_volumes_Å3": {"La": 21.6, "Au": 25.8, "Zn": 16.1}}, "structure": {"cell": {"a": 16.184, "b": 4.518, "c": 9.216, "beta": 123.6}, "sites": [["La", "2a", 0, 0, 0], ["La", "4i", 0.2973, 0, 0.2985], ["Au", "4i", 0.1265, 0, 0.8435], ["Au", "4i", 0.3462, 0, 0.7106], ["Zn", "2c", 0, 0, 0.5], ["Zn", "4i", 0.1344, 0, 0.4225], ["Zn", "4i", 0.3341, 0, 0.9857], ["Zn", "4i", 0.4993, 0, 0.3153]], "relaxed_in": "r²SCAN", "starting_structure": "a calculated one from the Alexandria database"}, "ground_state": {"method": "r²SCAN", "program": "our DFT code", "energy_above_hull_meV_per_atom": 4, "magnetic_order": "none"}, "run_times": {"this_property": ["Our DFT code, r²SCAN single point with Bader charges (14 atoms, 324 k-points): 22 s on 16 vCPUs (AMD EPYC)."]}}